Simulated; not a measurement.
{"formula": "InHf4N3", "space_group": "P6_3/mmc", "property": "Bader charges", "method": {"name": "r²SCAN, with Bader's analysis of the density", "program": "our DFT code", "known_error": "In our tests on over 100 crystals, our DFT code's and VASP's mean charges of an element differed by 0.01 e in the median, and by about 0.3 e at most, in perchlorates, where our DFT code's match a calculation with all the electrons."}, "notes": ["Sites are numbered by element in the order of the structure's list, and are given only where an element's atoms differ by 0.05 e or more.", "A Bader charge is not an oxidation state: in a salt it's usually smaller, and in an alloy it also counts how the atoms share the space.", "Our own script averages the atoms' charges, and gives any maximum of the density on a bond between two like atoms of a non-metal or metalloid to those atoms.", "Electrons between the atoms, as in an electride, count as an atom's unless the density has a maximum there.", "The values leave out spin–orbit coupling."], "values": {"mean_charges_e": {"In": -0.83, "Hf": 1.71, "N": -2.0}, "charges_of_unlike_sites_e": {"Hf1": 1.36, "Hf2": 2.06}, "mean_basin_volumes_Å3": {"In": 25.0, "Hf": 13.0, "N": 12.0}}, "structure": {"cell": {"a": 3.207, "c": 25.392}, "sites": [["In", "2c", "1/3", "2/3", 0.25], ["Hf", "4e", 0, 0, 0.153], ["Hf", "4f", "1/3", "2/3", 0.0534], ["N", "2a", 0, 0, 0], ["N", "4f", "1/3", "2/3", 0.6019]], "relaxed_in": "r²SCAN", "starting_structure": "a calculated one, made by putting other elements into a structure from the Materials Project or the Crystallography Open Database and relaxing it with the learned potential PET-OMat"}, "ground_state": {"method": "r²SCAN", "program": "our DFT code", "energy_above_hull_meV_per_atom": 6, "magnetic_order": "none"}, "run_times": {"this_property": ["Our DFT code, r²SCAN single point with Bader charges (16 atoms, 450 k-points): 63 s on 4 vCPUs (AMD EPYC)."]}}